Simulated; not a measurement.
{"formula": "K2ZrBr2Cl4", "space_group": "C2/m", "property": "effective masses", "method": {"name": "r²SCAN+rVV10 without spin–orbit coupling or phonons, as the bare bands' conductivity masses, averaged over each edge's carriers at 300 K", "program": "The DFT code and BoltzTraP2 26.3.1"}, "notes": ["A carrier's mass is the harmonic mean over directions.", "The distance to the next band is the least at one k-point, among the states within 0.1 eV of the edge.", "Coordinates of k are in the reciprocal axes of the conventional cell.", "The remaining notes are on the crystal's structure and ground state.", "The gap of a halide in r²SCAN+rVV10 is typically 25 to 35% too narrow, by our tests."], "caution": "Some of these results are doubtful; see the notes after them.", "values": {"electron_mass_mₑ": 3.0, "electron_masses_by_direction_mₑ": {"normal to the bc plane": 2.0, "along c": 4.0, "along b": 4.1}, "electron_density_of_states_mass_mₑ": 8.8, "effective_density_of_conduction_states_at_300_K_per_cm3": 6.5e+20, "conduction_bottom_at": "zone-boundary point k = (0.5, 0.5, −0.5)", "distance_to_the_next_conduction_band_eV": 0.0, "hole_mass_mₑ": 3.9, "hole_masses_by_direction_mₑ": {"at 6° from the normal to the bc plane": 2.4, "at 6° from c": 5.4, "along b": 5.9}, "hole_density_of_states_mass_mₑ": 10, "effective_density_of_valence_states_at_300_K_per_cm3": 8.2e+20, "valence_top_at": "near k = (0.1, 0, −0.16)", "distance_to_the_next_valence_band_eV": 0.0}, "structure": {"cell": {"a": 12.543, "b": 7.05, "c": 7.221, "beta": 125.03}, "sites": [["K", "4i", 0.2465, 0, 0.7728], ["Zr", "2a", 0, 0, 0], ["Br", "4i", 0.2514, 0, 0.3231], ["Cl", "8j", 0.036, 0.2457, 0.798]], "relaxed_in": "r²SCAN+rVV10", "starting_structure": "a calculated one, made by putting other elements into a structure from the Materials Project or the Crystallography Open Database and relaxing it with the learned potential PET-OMat"}, "ground_state": {"method": "r²SCAN+rVV10", "program": "dft", "energy_above_hull_meV_per_atom": 7, "magnetic_order": "none"}, "notes_on_the_results": {"notes": ["HSE06 puts the conduction bottom at Γ, so the electrons' masses may differ from these.", "With spin–orbit coupling the conduction bottom is at Γ, so the electrons' masses may differ from these."], "on_the_method": {"known_error": "We have no test on bands as narrow as its electrons' and holes', whose masses depend strongly on the functional, and whose real carriers often hop as small polarons."}}, "run_times": {"this_property": ["r²SCAN+rVV10 single point with band energies, 6 runs (9 atoms, 48 k-points): from 6 s (bands at 57 k-points) to 12 s (bands at 320 k-points) on 16 vCPUs (AMD EPYC), summing to 51 s.", "r²SCAN+rVV10 single point with band energies (9 atoms, 48 k-points, bands at 2 k-points): 8 s on 4 vCPUs (AMD EPYC).", "BoltzTraP2, band interpolation and Boltzmann transport (9 atoms, 9 bands, 640 irreducible k-points): 26 s on 4 vCPUs (Intel Xeon).", "Together these used 16 vCPU-minutes."]}}